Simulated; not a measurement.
{"formula": "Nb3Te", "space_group": "Pm-3n", "property": "lattice thermal conductivity", "of": {"temperature_K": 300}, "method": {"name": "the phonons' Boltzmann equation with three-phonon, four-phonon and isotope scattering but none by electrons, and wave-like tunnelling between branches, on forces from r²SCAN", "program": "The DFT code, phono3py 4.13 and FourPhonon 1.3, with our own scripts for the force constants", "known_error": "In our test on six metals, against the lattice's part in published calculations that have the electrons' scattering, three came within 15% and three were about 2 to 4 times too high, and four carbides and nitrides that we checked for their high values were 4 to 9 times too high."}, "notes": ["The conductivity is a mean over directions, for the perfect lattice as it is at 0 K, whether or not that survives to this temperature.", "The force constants were fitted to the forces in 62 randomly displaced supercells, without the long-range forces of Born charges, which need a gap.", "In r²SCAN the crystal has no gap, or one of under 0.1 eV. Heat that electrons carry, which is most of a good metal's, is left out, and so is their scattering of phonons. In our test, InAs, InSb and black phosphorus, whose calculated gaps are under 0.1 eV, came within 13% of their measured conductivities. Cu, TiC and θ-TaN came within 15% of the lattice's part in published calculations that have that scattering, but W was 4 times as high. Al was about 2 to 3.5 times as high as published even without it. TiN, HfN, TaC and NbC, which were checked for their high values, were 4 to 9 times as high as published lattice parts.", "The strongest bonds set the cubic forces' share, which says little of a loosely held atom.", "The carriers' medians are weighted by the heat that each mode carries, and that of the free path needn't be the product of the other two. These medians follow whichever modes still carry the heat, so more scattering can raise them.", "Branches are counted from the lowest at each wavevector.", "The phonons' mesh has 1,331 wavevectors, and a listed mode's share of the heat is that of all its equivalent wavevectors together. The modes nearest Γ also stand for the longer waves that the mesh misses, so their shares, and those of the lowest frequencies, depend on the mesh.", "Tunnelling between branches is in the conductivity, and is left out of the shares of the heat and of the medians. Tunnelling isn't calculated again for any figure in grains, with one isotope or without four-phonon scattering.", "The grains' walls are taken to scatter every phonon.", "The heat capacity and the diffusivity too are the vibrations' alone.", "The supercells' electrons are smeared by 0.2 eV, which weakens any anomaly that comes from the Fermi surface.", "Wavevectors q are in the reciprocal axes of the conventional cell.", "The values leave out spin–orbit coupling.", "The remaining notes are on the crystal's structure and ground state.", "The measured crystal that matches it was made under high pressure, and may be only metastable at normal pressure."], "caution": "Some of these results are doubtful; see the notes after them.", "values": {"conductivity_W_per_m_K": 21, "isotopically_pure_conductivity_W_per_m_K": 22, "conductivity_in_100_nm_grains_W_per_m_K": 14, "lattice_thermal_diffusivity_mm2_per_s": 9.8, "isochoric_heat_capacity_MJ_per_m3_K": 2.14, "heat_carriers": {"median_free_path_nm": 35, "median_speed_km_per_s": 2.2, "median_lifetime_ps": 17, "percent_of_heat_capacity_that_carries_half_the_heat": 8.2}, "frequency_below_which_heat_is_carried_cm-1": {"50%": 123, "90%": 196}, "percent_of_heat_by_frequency_cm-1": {"0 to 25": 5, "25 to 50": 9, "50 to 75": 12, "75 to 100": 13, "100 to 125": 13, "125 to 150": 12, "150 to 175": 16, "175 to 200": 10, "200 to 225": 5, "over 225": 4}, "percent_of_heat_by_branch": {"1": 14, "2": 13, "3": 17, "4": 5, "5": 4, "6": 2, "7 to 24": 45}, "modes_that_carry_the_most_heat": [{"branch": 3, "at": "q = (1/11, 1/11, 0)", "equivalent_wavevectors": 12, "frequency_cm-1": 45, "speed_km_per_s": 5.4, "lifetime_ps": 42, "percent_of_heat": 2.4}, {"branch": 3, "at": "q = (2/11, 1/11, 0)", "equivalent_wavevectors": 24, "frequency_cm-1": 71, "speed_km_per_s": 5.2, "lifetime_ps": 24, "percent_of_heat": 2.0}, {"branch": 1, "at": "q = (1/11, 0, 0)", "equivalent_wavevectors": 6, "frequency_cm-1": 17, "speed_km_per_s": 2.9, "lifetime_ps": 180, "percent_of_heat": 1.7}, {"branch": 2, "at": "q = (1/11, 0, 0)", "equivalent_wavevectors": 6, "frequency_cm-1": 17, "speed_km_per_s": 2.9, "lifetime_ps": 180, "percent_of_heat": 1.7}, {"branch": 3, "at": "q = (1/11, 0, 0)", "equivalent_wavevectors": 6, "frequency_cm-1": 33, "speed_km_per_s": 5.7, "lifetime_ps": 43, "percent_of_heat": 1.6}, {"branch": 3, "at": "q = (2/11, 1/11, 1/11)", "equivalent_wavevectors": 24, "frequency_cm-1": 76, "speed_km_per_s": 5.0, "lifetime_ps": 19, "percent_of_heat": 1.5}, {"branch": 1, "at": "q = (1/11, 1/11, 0)", "equivalent_wavevectors": 12, "frequency_cm-1": 23, "speed_km_per_s": 2.9, "lifetime_ps": 85, "percent_of_heat": 1.4}, {"branch": 3, "at": "q = (1/11, 1/11, 1/11)", "equivalent_wavevectors": 8, "frequency_cm-1": 54, "speed_km_per_s": 5.3, "lifetime_ps": 41, "percent_of_heat": 1.4}], "heat_capacity_weighted_anharmonic_linewidth_percent_of_frequency": 0.28, "cubic_forces_at_classical_thermal_displacements_percent_of_harmonic": 12, "four_phonon_percent_of_heat_carrying_phonons_scattering": 12, "tunnelling_percent_of_conductivity": 2}, "structure": {"cell": {"a": 5.269}, "sites": [["Nb", "6c", 0.25, 0, 0.5], ["Te", "2a", 0, 0, 0]], "relaxed_in": "r²SCAN", "starting_structure": "a measured one from the Crystallography Open Database"}, "ground_state": {"method": "r²SCAN", "program": "dft", "energy_above_hull_meV_per_atom": 29, "magnetic_order": "none"}, "notes_on_the_results": {"notes": ["Its phonons live so long that scattering by electrons, which is left out, may well dominate. So the conductivity may be several times too high, and fall too fast with temperature.", "The conductivity would be 16% higher without four-phonon scattering, and 5% lower in the relaxation-time approximation.", "Our own correction for the longest sound waves, which phono3py's mesh samples poorly, gives 4% of the conductivity.", "A separate calculation of its harmonic spectrum, by frozen waves, found no imaginary mode at its own wavevectors."]}, "run_times": {"this_property": ["Drawing of randomly displaced supercells: 1 s on 4 vCPUs (AMD EPYC).", "r²SCAN single point, 66 runs: from 12 s (24 atoms, 60 k-points) to 54 s (40 atoms, 60 k-points) on 16 vCPUs (AMD EPYC), summing to 30 min.", "phono3py and FourPhonon, phonon Boltzmann transport with three-phonon scattering and randomly sampled four-phonon processes, after a fit of force constants to given forces (8 atoms, 1,331 three-phonon q-points): 75 s on 16 vCPUs (AMD EPYC).", "Together these used 8.2 vCPU-hours."]}}